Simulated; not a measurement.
{"formula": "Sb4Se3SI4", "space_group": "Pm", "property": "Mössbauer parameters", "of": {"nucleus": "121Sb"}, "method": {"name": "r²SCAN+rVV10", "program": "dft", "known_error": "In our tests its isomer shifts missed 16 measured ones by 0.5 mm/s on average, and its quadrupole couplings missed 83 measured ones of various elements, three of them Sb's, by 10% in the median."}, "notes": ["The parameters are for atoms at rest. Velocities are for the γ ray of 37.13 keV. The coupling is eQVzz, for the ground level's tabulated quadrupole moment Q of −543 mb (Stone, IAEA, INDC(NDS)-0833, 2021). A site's number counts its element's sites in the structure's order.", "The isomer shift is against InSb, from the density at the nucleus by a straight line that is fitted to the measured shifts of 16 sites. In our tests that line put InSb itself at +0.47 mm/s, and not at zero. How well it ranks similar crystals hasn't been tested.", "Spin–orbit coupling is left out, which can move the gradients at and beside Sb and I. In our tests it moved some heavy elements' by next to nothing, and Bi's in Bi₂Se₃ by over half.", "The remaining notes are on the crystal's structure and ground state.", "The gap in r²SCAN+rVV10 is typically 20 to 30% too narrow, by our tests.", "With spin–orbit coupling a gap in r²SCAN+rVV10 is usually too narrow, so it needn't be nearer the real one than the gap without."], "values": {"sites": {"Sb1": {"isomer_shift_mm_per_s": -6.2, "quadrupole_coupling_mm_per_s": 8.43, "Vzz_1e21_V_per_m2": -19.2, "asymmetry": 0.09, "Vzz_axis": "at 13° to its shortest bond (to Se)"}, "Sb2": {"isomer_shift_mm_per_s": -6.47, "quadrupole_coupling_mm_per_s": 9.8, "Vzz_1e21_V_per_m2": -22.3, "asymmetry": 0.06, "Vzz_axis": "towards a neighbouring Se"}, "Sb3": {"isomer_shift_mm_per_s": -6.37, "quadrupole_coupling_mm_per_s": 7.33, "Vzz_1e21_V_per_m2": -16.7, "asymmetry": 0.1, "Vzz_axis": "at 14° to its shortest bond (to Se)"}, "Sb4": {"isomer_shift_mm_per_s": -6.22, "quadrupole_coupling_mm_per_s": 7.06, "Vzz_1e21_V_per_m2": -16.1, "asymmetry": 0.15, "Vzz_axis": "at 16° to its shortest bond (to S)"}}, "mean_isomer_shift_mm_per_s": -6.32}, "structure": {"cell": {"a": 8.787, "b": 4.126, "c": 10.445, "beta": 90.4}, "sites": [["Sb", "1a", 0, 0, 0], ["Sb", "1a", 0.4986, 0, 0.7513], ["Sb", "1b", 0.2316, 0.5, 0.2619], ["Sb", "1b", 0.729, 0.5, 0.5019], ["Se", "1a", 0.2802, 0, 0.0848], ["Se", "1a", 0.7819, 0, 0.6773], ["Se", "1b", 0.9498, 0.5, 0.1767], ["S", "1b", 0.4647, 0.5, 0.586], ["I", "1a", 0.1043, 0, 0.4596], ["I", "1a", 0.5965, 0, 0.3049], ["I", "1b", 0.1334, 0.5, 0.803], ["I", "1b", 0.6232, 0.5, 0.9516]], "relaxed_in": "r²SCAN+rVV10", "starting_structure": "a calculated one from the Materials Project"}, "ground_state": {"method": "r²SCAN+rVV10", "program": "dft", "energy_above_hull_meV_per_atom": 2, "magnetic_order": "none"}, "notes_on_the_results": {"notes": ["By Löwdin's projections, Sb1's valence shell holds 1.91 s and 2.50 p electrons, of which the p orbital along the axis of Vzz holds 0.91 electrons, and the two across it 0.79 each on average; Sb2's valence shell holds 1.91 s and 2.43 p electrons, of which the p orbital along the axis of Vzz holds 0.91 electrons, and the two across it 0.76 each on average; Sb3's valence shell holds 1.91 s and 2.49 p electrons, of which the p orbital along the axis of Vzz holds 0.90 electrons, and the two across it 0.79 each on average. These counts move charge from anions to cations, so they compare only between sites with like neighbours, and to about 0.03 electron. In our tests an imbalance of under 0.2 electron followed the gradient poorly. In a few test crystals an s electron was worth about −19 mm/s of shift, and a p electron +1."]}, "run_times": {"this_property": ["r²SCAN+rVV10 single point with electric field gradients (12 atoms, 108 k-points): 24 s on 16 vCPUs (Intel Xeon).", "r²SCAN+rVV10 single point (12 atoms, 108 k-points): 45 s on 16 vCPUs (Intel Xeon).", "Together these used 18 vCPU-minutes."]}}